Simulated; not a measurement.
{"material": "amorphous Ge₃₆Sb₂₆Se₃₈", "nominal_atomic_percent": {"Ge": 36.0, "Sb": 26.0, "Se": 38.0}, "how_its_cells_were_made": "A learned potential (a NEP) cooled 6 melts of about 100 atoms (starting temperature 1200 K) at 0.7 K/ps, under 0.3 GPa, and another, PET-MAD, annealed them. VASP, in r²SCAN+rVV10 without spin, then relaxed each glass's atoms and volume at 0 K. The melts were cooled under a load, which was chosen to bring six trial glasses near their measured densities. So fast a quench leaves more disorder than a real glass has, and the composition may really crystallise or unmix.", "cell": "Number 2 of 6. One cell's values scatter about the glass's.", "atoms_in_the_cell": {"Ge": 36, "Sb": 26, "Se": 38}, "structure": {"method": "A learned potential's quench, last relaxed in r²SCAN+rVV10 by our DFT code.", "cubic_cell_side_angstrom": 14.08, "positions_angstrom": {"Ge": [[12.62, 1.77, 0.33], [5.18, 12.32, 12.13], [10.72, 10.61, 2.65], [11.01, 4.51, 0.98], [4.23, 0.31, 3.29], [8.62, 11.52, 1.7], [7.75, 0.6, 3.9], [3.04, 7.31, 3.64], [1.78, 9.2, 5.01], [11.02, 6.83, 14.04], [1.47, 10.34, 2.31], [6.22, 9.43, 1.48], [13.61, 7.36, 4.45], [9.22, 1.88, 12.4], [10.82, 7.59, 7.82], [5.66, 5.8, 1.92], [7.44, 7.95, 4.45], [1.75, 4.47, 5.93], [10.53, 9.54, 6.39], [8.35, 4.09, 10.28], [3.73, 1.76, 12.22], [5.91, 13.07, 7.25], [11.81, 8.96, 1.07], [1.36, 2.08, 5.59], [4.47, 11.33, 0.29], [9.07, 1.42, 0.72], [5.18, 13.63, 1.16], [10.75, 12.39, 9.7], [9.27, 7.04, 12.21], [12.77, 3.52, 7.5], [8.83, 8.38, 9.04], [7.62, 13.75, 1.59], [4.92, 11.04, 8.35], [13.72, 0.62, 9.21], [4.42, 5.38, 12.26], [10.47, 5.92, 6.02]], "Sb": [[2.5, 4.37, 9.36], [6.53, 7.24, 12.46], [1.78, 1.33, 2.96], [3.52, 3.51, 2.09], [0.82, 0.52, 13.73], [12.96, 10.96, 8.83], [6.31, 7.48, 9.55], [12.1, 12.41, 4.14], [2.23, 11.02, 8.68], [2.02, 0.91, 7.94], [9.39, 1.72, 9.33], [13.0, 10.42, 5.97], [4.09, 12.71, 5.3], [1.51, 12.63, 6.42], [2.4, 8.34, 7.57], [4.26, 10.1, 4.36], [8.74, 3.64, 2.19], [5.25, 2.09, 0.31], [13.95, 13.06, 11.4], [8.09, 13.19, 9.71], [8.33, 13.47, 6.2], [13.17, 8.13, 9.1], [7.62, 2.12, 7.07], [5.23, 8.82, 6.86], [13.91, 8.58, 11.93], [2.32, 5.07, 14.07]], "Se": [[13.16, 2.88, 9.75], [9.7, 9.17, 11.12], [11.39, 13.33, 11.81], [8.2, 5.78, 5.49], [13.91, 8.24, 2.02], [11.1, 0.23, 1.27], [7.69, 7.29, 1.98], [5.7, 10.54, 10.55], [8.63, 10.4, 7.6], [11.82, 5.61, 4.1], [5.75, 1.98, 4.16], [11.39, 3.21, 12.88], [0.04, 12.37, 2.5], [3.8, 4.87, 7.11], [6.74, 5.06, 8.79], [0.09, 5.48, 7.35], [12.43, 10.24, 13.26], [7.23, 13.67, 12.14], [13.11, 3.61, 1.79], [7.74, 3.85, 12.6], [3.01, 6.6, 10.65], [3.59, 7.33, 1.24], [7.94, 10.28, 13.91], [5.08, 6.21, 4.34], [10.18, 5.63, 10.48], [10.01, 8.83, 4.15], [9.56, 2.19, 4.18], [11.81, 13.88, 7.96], [4.71, 3.4, 10.69], [13.06, 2.12, 5.61], [10.48, 3.93, 7.37], [1.32, 5.51, 3.77], [1.52, 2.71, 12.39], [2.05, 11.29, 0.02], [5.43, 1.12, 8.19], [7.06, 10.89, 3.39], [3.36, 13.73, 11.14], [13.01, 6.34, 12.78]]}}, "density": {"method": "The volume that VASP's r²SCAN+rVV10 gave after the learned potential's quench.", "known_error": "It was about 4% under the measured density in 32 chalcogenide glasses and films.", "g_per_cm3": 5.22}, "thermal_conductivity": {"method": "Calculated by the harmonic theory of Allen and Feldman, in r²SCAN+rVV10 without spin, by our plane-wave PAW DFT code. That relaxed the cell's atoms again at its volume, to 0.003 eV/Å, and found its force constants by perturbation theory, at 300 eV and Γ. They were interpolated to 4×4×4 wavevectors. The long-ranged forces of the Born charges are left out in this cell, where the filled and empty levels at that k-point, which may be a defect's, lie within 0.5 eV, and the levels there are smeared by 0.05 eV. A mode's diffusivity sums its couplings to the others by the heat flux, and we gave that sum's delta function a Gaussian's standard deviation of 0.39 meV, which is four spacings of the lower half of the modes. The modes have Bose–Einstein statistics, and the structure is frozen at every temperature. Anharmonicity, the long free paths of sound waves, any electrons' heat and a film's interfaces are left out.", "known_error": "It usually reads low, and it failed its check on changes. For about 35 chalcogenide glasses and films at room temperature, it gave a median of about 0.75 of the measured value, and 0.6 to 1.15 for eight in ten. Most bulk selenides read about 0.7, as did Ge₂Sb₂Te₅, the best-measured film, while one laboratory's films and two Te-rich glasses mostly read high. It followed the changes among bulk Ge–Ga–Se glasses, but among like tellurides it did worse than assuming none. Other temperatures are unchecked, and many such glasses soften or crystallise below 600 K.", "at_300_k_w_per_m_k": 0.171, "along_x_y_and_z_at_300_k_w_per_m_k": [0.161, 0.164, 0.187], "by_temperature_w_per_m_k": {"100 K": 0.156, "150 K": 0.165, "200 K": 0.168, "250 K": 0.17, "300 K": 0.171, "400 K": 0.172, "500 K": 0.172, "600 K": 0.172}}, "run_times": ["r²SCAN+rVV10 relaxation, perturbation theory and Allen–Feldman sums in our DFT code (100 atoms): 911 s on 16 vCPUs (AMD EPYC)."]}